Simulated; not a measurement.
{"formula": "C28H22Cl4N2Pt", "space_group": "P-1", "property": "electric field gradients and quadrupole couplings", "method": {"name": "r²SCAN+rVV10", "program": "dft", "known_error": "In our tests on 74 crystals, 83 quadrupole couplings of various elements lay typically 10% from the measured ones, and within 25% four times in five, though small ones can be far off."}, "notes": ["The gradients are for atoms at rest. Vzz is the tensor's principal value of largest size. A coupling is the size of eQVzz/h, for the isotope's tabulated quadrupole moment Q (Stone, IAEA, INDC(NDS)-0833, 2021). A site's number counts its element's sites in the structure's order.", "Spin–orbit coupling is left out, which can move the gradients at and beside Pt. In our tests it moved some heavy elements' by next to nothing, and Bi's in Bi₂Se₃ by over half.", "Our tests had no ²H, and no ¹⁴N in a molecule. Where water or a CH₃, NH₃ or NH₄ group turns, a measured coupling is an average, and can be far smaller."], "caution": "The crystal's structure or ground state is in some doubt; see the notes after the results.", "structure": {"cell": {"a": 5.779, "b": 10.859, "c": 10.995, "alpha": 90.12, "beta": 99.06, "gamma": 99.72}, "sites": [["N", "2i", 0.2791, 0.0958, 0.1012], ["H", "2i", 0.0255, 0.5601, 0.7212], ["H", "2i", 0.0377, 0.3382, 0.767], ["H", "2i", 0.0851, 0.8768, 0.606], ["H", "2i", 0.099, 0.9237, 0.3867], ["H", "2i", 0.2121, 0.7785, 0.7835], ["H", "2i", 0.2202, 0.5664, 0.0861], ["H", "2i", 0.2321, 0.3454, 0.1278], ["H", "2i", 0.2817, 0.2477, 0.5981], ["H", "2i", 0.2983, 0.2972, 0.3801], ["H", "2i", 0.4136, 0.2745, 0.8633], ["H", "2i", 0.4141, 0.8615, 0.2843], ["Pt", "1a", 0, 0, 0], ["C", "2i", 0.1909, 0.5323, 0.7634], ["C", "2i", 0.1979, 0.4076, 0.7886], ["C", "2i", 0.2234, 0.8494, 0.561], ["C", "2i", 0.232, 0.8763, 0.4381], ["C", "2i", 0.3794, 0.7569, 0.7613], ["C", "2i", 0.396, 0.6218, 0.7926], ["C", "2i", 0.3926, 0.7871, 0.6266], ["C", "2i", 0.4099, 0.3717, 0.8426], ["C", "2i", 0.3854, 0.5394, 0.1293], ["C", "2i", 0.4098, 0.8416, 0.3806], ["C", "2i", 0.392, 0.4143, 0.1538], ["C", "2i", 0.4198, 0.2198, 0.5535], ["C", "2i", 0.4354, 0.1588, 0.1604], ["C", "2i", 0.4283, 0.2471, 0.4307], ["Cl", "2i", 0.1778, 0.035, 0.8241], ["Cl", "2i", 0.156, 0.8155, 0.0308]], "relaxed_in": "r²SCAN+rVV10", "starting_structure": "a measured one from the Crystallography Open Database"}, "values": {"sites": {"N": {"Vzz_1e21_V_per_m2": -1.57, "asymmetry": 0.16, "isotope": "14N", "quadrupole_coupling_size_MHz": 0.778, "highest_NQR_line_MHz": 0.614}, "H1": {"Vzz_1e21_V_per_m2": 2.88, "asymmetry": 0.07, "isotope": "2H", "quadrupole_coupling_size_MHz": 0.199, "highest_NQR_line_MHz": 0.153}, "H2": {"Vzz_1e21_V_per_m2": 2.85, "asymmetry": 0.05, "isotope": "2H", "quadrupole_coupling_size_MHz": 0.197, "highest_NQR_line_MHz": 0.15}, "H3": {"Vzz_1e21_V_per_m2": 2.85, "asymmetry": 0.07, "isotope": "2H", "quadrupole_coupling_size_MHz": 0.197, "highest_NQR_line_MHz": 0.152}, "H4": {"Vzz_1e21_V_per_m2": 2.86, "asymmetry": 0.05, "isotope": "2H", "quadrupole_coupling_size_MHz": 0.198, "highest_NQR_line_MHz": 0.151}, "H5": {"Vzz_1e21_V_per_m2": 2.61, "asymmetry": 0.02, "isotope": "2H", "quadrupole_coupling_size_MHz": 0.18, "highest_NQR_line_MHz": 0.136}, "H6": {"Vzz_1e21_V_per_m2": 2.87, "asymmetry": 0.06, "isotope": "2H", "quadrupole_coupling_size_MHz": 0.198, "highest_NQR_line_MHz": 0.152}, "H7": {"Vzz_1e21_V_per_m2": 2.81, "asymmetry": 0.08, "isotope": "2H", "quadrupole_coupling_size_MHz": 0.194, "highest_NQR_line_MHz": 0.15}, "H8": {"Vzz_1e21_V_per_m2": 2.88, "asymmetry": 0.06, "isotope": "2H", "quadrupole_coupling_size_MHz": 0.199, "highest_NQR_line_MHz": 0.152}, "H9": {"Vzz_1e21_V_per_m2": 2.88, "asymmetry": 0.07, "isotope": "2H", "quadrupole_coupling_size_MHz": 0.199, "highest_NQR_line_MHz": 0.153}, "H10": {"Vzz_1e21_V_per_m2": 2.83, "asymmetry": 0.05, "isotope": "2H", "quadrupole_coupling_size_MHz": 0.196, "highest_NQR_line_MHz": 0.149}, "H11": {"Vzz_1e21_V_per_m2": 2.84, "asymmetry": 0.06, "isotope": "2H", "quadrupole_coupling_size_MHz": 0.196, "highest_NQR_line_MHz": 0.15}, "Pt": {"Vzz_1e21_V_per_m2": null}, "C1": {"Vzz_1e21_V_per_m2": 2.62, "asymmetry": 0.26}, "C2": {"Vzz_1e21_V_per_m2": 3.15, "asymmetry": 0.08}, "C3": {"Vzz_1e21_V_per_m2": 2.83, "asymmetry": 0.21}, "C4": {"Vzz_1e21_V_per_m2": 3.19, "asymmetry": 0.06}, "C5": {"Vzz_1e21_V_per_m2": 2.38, "asymmetry": 0.39}, "C6": {"Vzz_1e21_V_per_m2": -2.27, "asymmetry": 0.58}, "C7": {"Vzz_1e21_V_per_m2": -2.32, "asymmetry": 0.56}, "C8": {"Vzz_1e21_V_per_m2": 3.23, "asymmetry": 0.02}, "C9": {"Vzz_1e21_V_per_m2": 3.07, "asymmetry": 0.13}, "C10": {"Vzz_1e21_V_per_m2": 3.25, "asymmetry": 0.05}, "C11": {"Vzz_1e21_V_per_m2": 2.66, "asymmetry": 0.22}, "C12": {"Vzz_1e21_V_per_m2": 3.14, "asymmetry": 0.07}, "C13": {"Vzz_1e21_V_per_m2": -3.9, "asymmetry": 0.01}, "C14": {"Vzz_1e21_V_per_m2": 2.67, "asymmetry": 0.23}, "Cl1": {"Vzz_1e21_V_per_m2": 30.8, "asymmetry": 0.03, "Vzz_axis": "towards a neighbouring Pt", "isotope": "35Cl", "quadrupole_coupling_size_MHz": 60.9, "highest_NQR_line_MHz": 30.5}, "Cl2": {"Vzz_1e21_V_per_m2": 31.0, "asymmetry": 0.04, "Vzz_axis": "towards a neighbouring Pt", "isotope": "35Cl", "quadrupole_coupling_size_MHz": 61.3, "highest_NQR_line_MHz": 30.6}}}, "ground_state": {"method": "r²SCAN+rVV10", "program": "dft", "energy_above_hull_meV_per_atom": 234, "magnetic_order": "none"}, "notes_on_the_results": {"notes": ["In 10²¹ V/m², Vzz comes out as −9.17 (asymmetry 0.08) at Pt. That isn't given as a value, since it's what is left of large parts that cancel, on which our codes have disagreed.", "By Löwdin's projections, Cl1's p orbital along the axis of Vzz holds 1.48 electrons, and the two across it 1.97 each on average; Cl2's p orbital along the axis of Vzz holds 1.48 electrons, and the two across it 1.97 each on average. These counts move charge from anions to cations, so they compare only between sites with like neighbours, and to about 0.03 electron. In our tests such counts followed large changes of a gradient, but not always those of about 10%.", "The remaining notes are on the crystal's structure and ground state.", "In our tests on crystals of molecules, so narrow a gap in r²SCAN+rVV10 was typically 25 to 40% narrower than HSE06's."]}, "run_times": {"this_property": ["r²SCAN+rVV10 single point with electric field gradients (57 atoms, 72 k-points): 65 s on 16 vCPUs (Intel Xeon).", "r²SCAN+rVV10 single point (57 atoms, 72 k-points): 72 s on 16 vCPUs (Intel Xeon).", "Together these used 37 vCPU-minutes."]}}